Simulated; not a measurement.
{"formula": "Zr4MnRu3", "space_group": "P4/mmm", "property": "orbital make-up of the electronic states", "method": {"name": "r²SCAN, with Löwdin's projections of the states", "program": "our DFT code", "known_error": "In our tests on 61 crystals, our DFT code and VASP agreed within 0.05 eV on a centre and 1 point on a share nine times in ten, but another choice of orbitals often changes a share by 10 to 60% of itself, and typically moves a centre by 0.1 eV, or by 0.3 for an early metal's d and 0.7 for a metal's p."}, "notes": ["Our DFT code projects the states on free atoms' orbitals, made orthogonal by Löwdin's method, and our own script averages over energy, so counts and shares are approximate.", "A shell's centre is the mean energy of the middle 80% of its filled states, over all its element's atoms, and its marks are the means around their 10% and 90% points. Its count includes its share of the bonds, so a formally empty shell has one too.", "Energies are from the Fermi level, and states are counted down to −12 eV, or −17 for Zr 4d. A shell may have gaps between its marks, so its centre is a mean and needn't be a level. Weight in a distant band can pull a mark far out, and the centre too.", "Densities of states are of both spins, and are converged to about 5%, except beside narrow peaks and in dips. Those at the Fermi level are averaged over about 0.1 eV, so beside a steep edge they take in its tail.", "The rest of the states lies in shells that aren't named, such as most elements' outer s, or in no orbital, as between the atoms. Most metals' empty p shells aren't projected on, so their neighbours' counts and shares take in part of that weight.", "The remaining notes are on the crystal's structure and ground state.", "r²SCAN can give a metal moments that are too large, or that the real one lacks, and can choose the wrong order."], "values": {"filled_shells": {"Zr 4d": {"electrons_per_atom": 3.0, "centre_eV": -2.58, "lower_mark_eV": -4.2, "upper_mark_eV": -0.6}, "Mn 3d": {"electrons_per_atom": 5.7, "centre_eV": -2.43, "lower_mark_eV": -3.5, "upper_mark_eV": -0.6}, "Ru 4d": {"electrons_per_atom": 7.4, "centre_eV": -2.69, "lower_mark_eV": -4.1, "upper_mark_eV": -1.4}}, "states_at_the_fermi_level_per_eV_per_atom": 0.5, "mean_states_per_eV_per_atom_in_ranges_from_the_fermi_level": {"−1.5 to 0 eV": 0.67, "−0.3 to 0 eV": 0.65, "0 to 0.3 eV": 0.49, "0 to 1.5 eV": 0.89}, "shares_at_the_fermi_level_percent": {"Zr 4d": 40, "Ru 4d": 21, "Mn 3d": 20, "the rest": 19}, "states_at_the_fermi_level_per_eV_per_atom_of_its_element": {"Zr 4d": 0.41, "Mn 3d": 0.81, "Ru 4d": 0.28}}, "structure": {"cell": {"a": 3.246, "c": 13.353}, "sites": [["Zr", "2g", 0, 0, 0.1319], ["Zr", "2g", 0, 0, 0.377], ["Mn", "1c", 0.5, 0.5, 0], ["Ru", "1d", 0.5, 0.5, 0.5], ["Ru", "2h", 0.5, 0.5, 0.2558]], "relaxed_in": "r²SCAN", "starting_structure": "a calculated one from the Alexandria database"}, "ground_state": {"method": "r²SCAN", "program": "our DFT code", "energy_above_hull_meV_per_atom": 38, "magnetic_order": "ferromagnetic"}, "notes_on_the_results": {"notes": ["Within 1.5 eV of the Fermi level the density of states, per eV and atom and averaged over about 0.1 eV, is highest (1.38) at the upper end of that range. Within 1.5 eV of the Fermi level it is lowest (0.38) at −0.70 eV."]}, "run_times": {"this_property": ["Our DFT code, r²SCAN single point with density of states (8 atoms, 363 k-points, 2,000-point k-mesh for the density of states, spin-polarised): 44 s on 16 vCPUs (Intel Xeon)."]}}